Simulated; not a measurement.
{"formula": "La2IrBr", "space_group": "R-3m", "property": "electric field gradients and quadrupole couplings", "method": {"name": "r²SCAN+rVV10", "program": "dft", "known_error": "These runs use's own PAW data, which differ from the ground state's."}, "notes": ["The gradients are for atoms at rest. Vzz is the tensor's principal value of largest size. A coupling is the size of eQVzz/h, for the isotope's tabulated quadrupole moment Q (Stone, IAEA, INDC(NDS)-0833, 2021).", "Spin–orbit coupling is left out, which can move the gradients at and beside Ir. In our tests it moved some heavy elements' by next to nothing, and Bi's in Bi₂Se₃ by over half."], "caution": "Some of these results are doubtful; see the notes after them.", "structure": {"cell": {"a": 4.172, "c": 23.392}, "sites": [["La", "6c", 0, 0, 0.2674], ["Ir", "3a", 0, 0, 0], ["Br", "3b", 0, 0, 0.5]], "relaxed_in": "r²SCAN+rVV10", "starting_structure": "a calculated one from the Alexandria database"}, "values": {"sites": {"La": {"Vzz_1e21_V_per_m2": -1.35, "asymmetry": 0.0, "isotope": "139La", "quadrupole_coupling_size_MHz": 6.7, "highest_NQR_line_MHz": 1.44}, "Ir": {"Vzz_1e21_V_per_m2": -15.6, "asymmetry": 0.0, "Vzz_axis": "along c", "isotope": "191Ir", "quadrupole_coupling_size_MHz": 308, "highest_NQR_line_MHz": 154}, "Br": {"Vzz_1e21_V_per_m2": 2.05, "asymmetry": 0.0, "isotope": "79Br", "quadrupole_coupling_size_MHz": 15.3, "highest_NQR_line_MHz": 7.66}}}, "ground_state": {"method": "r²SCAN+rVV10", "program": "dft", "energy_above_hull_meV_per_atom": 0, "magnetic_order": "none"}, "notes_on_the_results": {"notes": ["By Löwdin's projections in the DFT code, Ir's d orbitals hold 8.11 electrons, and dxy + dx²−y² − (dxz + dyz)/2 − dz² is −0.01, with z along the axis of Vzz. These counts move charge from anions to cations, so they compare only between sites with like neighbours, and to about 0.03 electron. A positive imbalance makes Vzz more positive, but uneven p orbitals, which aren't counted, often outweigh it.", "The gradient at Ir is less sure than the known error says.", "At La and Br, a coarser mesh of k-points may change the gradient by up to a quarter, or by 0.04 × 10²¹ V/m² where it is small."]}, "run_times": {"this_property": ["r²SCAN+rVV10 single point with electric field gradients (4 atoms, 10,584 k-points): 3.9 min on 4 vCPUs (Intel Xeon).", "r²SCAN+rVV10 single point with electric field gradients on a coarser k-mesh as a check (4 atoms, 4,000 k-points): 99 s on 4 vCPUs (Intel Xeon).", "r²SCAN+rVV10 single point (4 atoms, 2,048 k-points): 32 s on 4 vCPUs (Intel Xeon).", "Together these used 24 vCPU-minutes."]}}